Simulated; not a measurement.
{"film": "amorphous In–W oxide (In:W = 14:1)", "defect": "an oxygen vacancy", "series": "Oxygen vacancies in amorphous In–W oxide (In:W = 14:1), from site to site", "method": "Plane-wave PAW DFT in our DFT code, at the one k-point (¼, ¼, ¼) and at the film's own fixed lattice. r²SCAN found the structures, with the middle of a smooth cutoff at 330 eV in the searches and then at 540 eV. HSE06, DD-PBE0 and HISS are single points at those structures, at 510 eV. DD-PBE0 has 1/ε∞ = 0.24 of exact exchange, by the film's calculated ε∞, and HISS is a double range-separated hybrid. An even number of electrons was relaxed without spin, and then tested for a lower magnetic state in r²SCAN, but in the hybrids' single points only at saddles with a narrow gap, and where W has about a fifth or more of r²SCAN's highest filled level. \"HSE06, relaxed\" is no single point, but has each structure converged again in HSE06. At each charge DFT relaxed starting structures about the site, and for a full shell that stayed there a learned potential proposed more. The lowest form at the site was taken, which needn't be the lowest in the cell. Where hops were searched, it then settled, step by step, into any lower minimum that it reaches with its electrons kept, either over less than 0.2 eV or, if that minimum is no hop away, by a way no higher than its lowest hop. Values are for the settled form unless they say otherwise. No search was made for single electrons on one or two W ions, which r²SCAN may not hold. A vacancy lies at that O site of the perfect film which is left over when all O are matched to those by the least movement, so it can move while trapped electrons stay on some of the same metals. An ionised one often settles at another site, and its main level then includes that move. Annealing, which wasn't done, would let an ionised one find lower sites and the glass close up further about it, and so raise its levels. Where no other start held two electrons, some moved metals or an O by 1 to 3 Å to make room for them, and how fast such a form arises is unknown. A formation energy has the Fermi level at the conduction edge, counts O from ½O₂ and H from ½H₂ at rest, and has Kumagai and Oba's correction for a charge's images. A level (q/q′) is the Fermi level at which those charges tie. Levels are counted from the same method's conduction edge in the perfect cell, with its atoms at rest, so a negative one is in the gap and a positive one in the band. That edge is at Γ, from a 2×2×2 mesh. Electrons that spread over more than a quarter of the atoms are the band's, and give no value. Atoms' shares and charges, lengths and harmonic wavenumbers are r²SCAN's. A free energy adds the ideal gas and three modes for each atom that comes or goes, and no other change in the film's vibrations or edges. To see whether the glass itself had relaxed, each full shell's form was undone, with any missing O put back in the best of up to 25 holes. A form one hop away wasn't, and may include such a gain. It's the end of one of the lowest few hops, and others may end lower. A metal counts as bonded to O and to H within 2.65 and 2.45 Å for In and 2.55 and 2.25 Å for W. A bond to O is broken or made if it passes that by 0.15 Å on both sides. Coordinates are in Å from the O, the vacant site, the H or the middle of two H.", "film's_making": "The film is modelled by 6 cubic and periodic cells of 156 atoms, with no surface and no hydrogen of their own. They're fully oxidised (In at +3, W at +6), so no cation dopes them, and they have no carriers. A learned potential cooled each from a melt, at 30 K/ps from 1,900 to 700 K, at no pressure. Its cations began mixed at random, and cells so small can't show whether they would separate. 1 more of this film's cells was dropped for beginning to crystallise. r²SCAN relaxed the cells to zero pressure, though a cube keeps a shear stress, mostly of 1 to 2 GPa, and aged them: it put a vacancy (neutral, and +2) or a proton at each O, or a hydride beside each metal atom, relaxed, undid that and relaxed again, and kept forms that were over 0.04 eV lower with no O–O or metal–metal bond. A wider search can still find lower ones. A sputtered or ALD film isn't made so, and its structure may differ.", "known_errors": "A random sample of defects was repeated, across some tens of amorphous oxides of In or Sn with various other cations. At the same structures, 34 r²SCAN levels differed in VASP by 0.03 eV, and 70 formation energies by 0.05 (root mean squares; 2 and 4% of the gap). From each method's conduction edge, 136 levels lay on average 0.53 eV higher in r²SCAN than in the RPA with G₀W₀'s edge, and 0.38 higher in HSE06 (20 and 14% of G₀W₀'s gap). DD-PBE0's and HISS's differed from the RPA's by 2 and 4% of it (root mean squares), though their gaps are 19 and 23% wider. None of those was a one-electron level, or that of a hydroxyl's own search. The following tests are of the same methods in amorphous In–Ga–Zn oxides, and not in this film. At 34 sites r²SCAN's search was repeated with twice the effort and another seed. Of their 60 forms, 49 kept their energy within 0.05 eV. Seven came out lower, by up to 0.4 eV (about 30% of r²SCAN's gap), and four higher, by up to 0.75. Forms in five compositions were relaxed again in cells eight times as large, in r²SCAN at the lower cutoff and with no new search. Some bare vacancies then gave their electrons to the band, and fell by 0.4 to 1.5 eV (30% of r²SCAN's gap or more), so the small cell can hold forms that a film wouldn't. They were all three neutral ones whose filled level lay within 0.3 eV of the conduction edge, three of 13 from there to 0.7, and seven of nine at +1 within 0.6, but none of 13 deeper forms. With electrons kept at the defect, 39 levels moved by 0.05 eV (root mean square; 4% of that gap), and 81 formation energies by 0.06, but 20 others, in which more than five atoms move over 0.5 Å, by 0.18 (15%). Where the ionised vacancy barely stays at its site, how far it settles depends on the search. ", "lab_check": "Nothing that this method gives for defects in this film has been checked against measurements. Against six measured amorphous oxides with Sn or Mg, HSE06's gaps were on average 31% too narrow, and HISS's and DD-PBE0's 12 and 15% off (root mean squares). What follows is of the same method in oxides of In, Ga and Zn alone. We found no measured thermodynamic level or formation energy of this defect in an amorphous film, so those and their trends with composition are unchecked. In crystalline ZnO, each method makes the vacancy deep, with no stable +1 charge, as is observed. Its filled level's depth there was 32% (1.0 eV) less than its absorption peak's energy in HSE06, which misses our bar of 0.8 eV, and 9 to 11% less in DD-PBE0 and HISS. With no bar set, 53 neutral vacancies' filled levels in amorphous InGaZnO₄ were compared with the mean optical depths of states in two sorts of transistor, which were put down to vacancies only by comparison with DFT. On average HSE06's were 17 and 31% too shallow, DD-PBE0's 36 and 13% too deep, and HISS's within 15%. HSE06's gap of amorphous InGaZnO₄ is 21% under measured ones, and DD-PBE0's and HISS's are 8 to 9% over.", "cell": {"atoms": "In56 W4 O96", "side_Å": 12.72, "film's_density_g/cm³": 7.04}, "site": "cell 1, site 88 (In3), an O that was chosen at random, apart from its cell's others", "that_O_in_the_perfect_film": {"its_metals_(and_how_many_O_each_has)": "In at 2.08 Å (6 O), In at 2.12 Å (6 O), In at 2.12 Å (7 O)", "Bader_charge_e": -1.28, "electron's_potential_energy_over_the_mean_at_O_eV": 0.86, "atoms_within_3.5_Å_xyz": "O 0.00 0.00 0.00; In 1.63 0.41 1.23; In -2.04 -0.54 -0.21; In 0.49 0.58 -1.98; O 1.52 -1.54 -1.58; O -1.74 0.65 -2.15; O 0.43 2.12 1.87; O 2.32 1.56 -0.63; O -2.69 1.48 0.27; In 0.10 -3.00 -0.70; O -2.24 -1.13 1.79; O -1.61 -2.15 -1.54; O -0.17 2.79 -1.55; O 0.84 -2.93 1.22; In 0.97 3.17 0.13; O 1.24 -0.81 2.97"}, "cell's_gap_eV": {"r²SCAN": 1.28, "HSE06": 2.22, "DD-PBE0": 2.82, "HISS": 3.15, "HSE06, relaxed": 2.28}, "calculated_static_permittivity_in_the_correction": 18.3, "charges": [{"charge": "+2", "starting_structures": "27, of which 1 went to another place or bonding", "film's_change": {"furthest_move": "O by 0.45 Å", "bonds_broken": "2 In–O"}, "atoms_within_3.5_Å_xyz": "In 0.55 0.62 -2.15; In 1.83 0.46 1.34; O 1.30 -1.41 -1.45; In -2.30 -0.67 -0.28; O 1.92 1.33 -0.60; O -1.63 0.55 -2.03; O 0.36 1.95 1.79; O -2.16 -1.09 1.74; O -2.63 1.41 0.25; O -1.63 -2.18 -1.53; In 0.01 -3.11 -0.65; In 0.89 3.12 0.10; O -0.21 2.81 -1.65; O 0.82 -2.93 1.24; O 1.26 -0.83 2.93", "formation_energy_eV": {"r²SCAN": 2.12, "HSE06": 2.07, "DD-PBE0": 2.64, "HISS": 3.05, "HSE06, relaxed": 2.09}, "of_which_the_images'_correction_in_r²SCAN_eV": 0.34, "a_lower_form_one_hop_away": {"hop": "the vacancy moves", "barrier_in_r²SCAN_eV": 0.22, "formation_energy_eV": {"r²SCAN": 1.7, "HSE06": 1.69, "DD-PBE0": 2.25, "HISS": 2.73, "HSE06, relaxed": 1.73}}, "to_add_for_a_free_energy_eV": {"for its O, against 0.2 bar of O₂": {"100 °C": -0.38, "250 °C": -0.53}}}, {"charge": "+1", "starting_structures": "1, of which 1 gave electrons to the conduction band", "no_form": "r²SCAN found none here, and the hybrids weren't tried."}, {"charge": "0", "starting_structures": "52, of which 47 gave electrons to the conduction band and 5 went to another place or bonding", "no_form": "r²SCAN found none here, and the hybrids weren't tried."}], "level_(+2/0)_from_the_conduction_edge_eV": "None was found: in r²SCAN no starting structure held further electrons at the defect while that stayed at its site, so there it's a shallow donor.", "note_on_the_runs": "A run of rough relaxations has up to four, with the time of all and the steps of the longest.", "run_times": ["rough r²SCAN relaxations of a search, in our DFT code, 25 runs (155 to 156 atoms): 66 to 1,480 s each on 4 vCPUs (AMD EPYC, Intel Xeon).", "relaxations with a learned potential, and not DFT (155 atoms): 7 s on one shared H100.", "r²SCAN relaxation and single point, in our DFT code, 2 runs (155 to 156 atoms): 257 to 316 s each on 8 vCPUs (AMD EPYC).", "single points in HSE06, DD-PBE0, HISS, with the search for lower states, in our DFT code (155 atoms): 44 s on one H100.", "HSE06 relaxation and single point, in our DFT code (155 atoms): 23 s on one H100.", "the molecule O₂ in each method, in our DFT code (2 atoms): 331 s on 8 vCPUs (AMD EPYC 9755).", "r²SCAN force constants by finite differences, in our DFT code (156 atoms): 207 s on 8 vCPUs (AMD EPYC).", "single points in HSE06, DD-PBE0, HISS, with the search for lower states, in our DFT code (156 atoms): 1,553 s on 16 vCPUs (AMD EPYC 9755).", "HSE06 relaxation and single point, in our DFT code (156 atoms): 890 s on 16 vCPUs (AMD EPYC 9755).", "single points in r²SCAN, HSE06, DD-PBE0, HISS, with the search for lower states, in our DFT code (156 atoms): 4,052 s on 32 vCPUs (Intel Xeon).", "single points in HSE06, with the search for lower states, in our DFT code (156 atoms): 36 s on one H100."]}